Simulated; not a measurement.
{"formula": "YF3", "space_group": "Pnma", "property": "doping limits", "method": {"name": "r²SCAN supercells of the charged native defects, at one k-point, corrected for their size, and set against HSE06's band edges, with the energies of some that come near setting a limit from a larger supercell of 192 atoms", "program": "VASP 6.6.1, with our DFT code for the band edges and the permittivity, and pydefect 0.10.1 for the correction", "known_error": "Where two crystals' limits differed by 0.75 eV or more, the one with the lower value had reached the higher measured carrier density in 26 of 26 p-type pairs, mostly against three oxides, and 36 of 47 n-type ones, and in wide gaps the limits can be too hopeful by 0.7 eV or more."}, "notes": ["The limits are from vacancies of Y and F; interstitial Y and F; the antisites F on Y and Y on F. Net charges are in brackets, with any spin. With its electrons paired, each is taken at its usual charges, or, if it has none, at growing charges of both signs, up to one that is too great for it, and beyond 4 only as far as its ions' full charges lead. Unpaired electrons are tried where one of those states has a level for them. A listed state needn't be the defect's stable one anywhere in the gap, and at a high charge may include carriers that the host traps beside it. The supercell has 96 atoms, and its images lie 10.3 Å apart. There, at one mean-value k-point, away from Γ, VASP relaxed 65 defect structures with PBEsol, and then, with r²SCAN, each defect's best at each charge that it held. A relaxation stops, often at its first step in the second functional, once it is predicted to gain under 4 meV more in the first or 8 meV in the second, and that gain is counted. One that runs out of steps may have up to 50 meV left. The size correction (after Kumagai and Oba) uses a static permittivity of 9.2 to 14.1 by axis.", "A limit is the Fermi level at which the first of these native defects costs nothing, and says nothing of whether a dopant dissolves or is shallow. The growth may be as rich in F as the element is at 0 K, and isn't limited by the hot gas.", "The remaining notes are on the crystal's structure and ground state.", "The gap of a halide in r²SCAN is typically 25 to 35% too narrow, by our tests."], "caution": "Some of these results are doubtful; see the notes after them.", "values": {"host_band_gap_eV": 10.26, "p_type_limit_above_valence_band_eV": 0.48, "n_type_limit_below_conduction_band_eV": 1.11, "growth_for_these_limits": "the best for each doping", "are_only_lower_bounds": true}, "structure": {"cell": {"a": 6.378, "b": 6.862, "c": 4.375}, "sites": [["Y", "4c", 0.1311, 0.25, 0.0621], ["F", "4c", 0.4775, 0.25, 0.912], ["F", "8d", 0.1653, 0.5632, 0.8798]], "relaxed_in": "r²SCAN", "starting_structure": "a measured one from the Crystallography Open Database"}, "ground_state": {"method": "r²SCAN", "program": "our DFT code", "energy_above_hull_meV_per_atom": 0, "magnetic_order": "none"}, "notes_on_the_results": {"notes": ["Aligned by the mean electrostatic potential, HSE06's valence-band top lies 1.10 eV below r²SCAN's, and its conduction-band bottom 0.48 eV above r²SCAN's, whose gap is 8.68 eV with the supercell's settings. The chemical potentials are bounded by the crystal's competing phases, calculated in our DFT code with r²SCAN at 0 K. Any lower form of its own formula is ignored.", "With r²SCAN, VASP also relaxed the defects that come within 0.2 eV of setting a limit in a larger supercell, of 192 atoms whose images lie 13.7 Å apart, and corrected them likewise. That changed their energies by −0.02 eV for the F vacancy (+), 0.00 eV for the F vacancy (−) and +0.04 eV for the Y vacancy (3−). The results include those changes, while the structures and the other defects' energies are the first cell's. The first cell alone gave a p-type limit of 0.46 eV and an n-type limit of 1.12 eV. In our tests, doubling the cell once more moved such defects' pinning levels by 0.03 eV on average, either way, and by 0.16 at most.", "p-type limit: 0.48 eV, counted from the valence-band top into the gap. With the Fermi level there, the F vacancy (+) costs nothing. This is in the growth that favours p-type doping most, with chemical potentials, counted from the elements at 0 K, of −17.94 eV for Y and 0.00 eV for F, in equilibrium with F₂.", "In that growth, with the Fermi level at the valence-band top, the formation energies, in the order in which the donors would pin it, are −0.48 eV for the F vacancy (+), 0.11 eV for interstitial F (+), 1.10 eV for Y on F (4+), 1.61 eV for interstitial Y (3+), 2.06 eV for F on Y (+, spin 3/2), 7.81 eV for Y on F (3+, spin 1/2), 8.37 eV for interstitial Y (2+, spin 1/2), 14.31 eV for Y on F (2+) and 21.67 eV for Y on F (+, spin 1/2). Around the F vacancy (+), its 3 nearest Y (at first 2.30 Å away) move about 0.15 Å outwards, and its 7 nearest F (at first 2.51 to 2.77 Å away) move by up to 0.3 Å inwards.", "n-type limit: 1.11 eV, counted from the conduction-band bottom into the gap. With the Fermi level there, the F vacancy (−) and the Y vacancy (3−) cost nothing. This is in the growth that favours n-type doping most, with chemical potentials, counted from the elements at 0 K, of −0.10 eV for Y and −5.95 eV for F.", "In that growth, with the Fermi level at the conduction-band bottom, the formation energies, in the order in which the acceptors would pin it, are −1.11 eV for the F vacancy (−), −3.33 eV for the Y vacancy (3−), −1.68 eV for the F vacancy (2−, spin 1/2), −0.32 eV for interstitial F (2−, spin 1/2), 0.11 eV for interstitial F (−), 2.86 eV for Y on F (5−, spin 1/2), 2.80 eV for Y on F (4−, spin 1), 2.98 eV for Y on F (3−, spin 1/2), 3.56 eV for F on Y (3−, spin 1/2), 3.74 eV for Y on F (2−), 4.57 eV for the Y vacancy (2−, spin 1/2), 4.58 eV for Y on F (−, spin 1/2), 10.63 eV for F on Y (2−) and 18.90 eV for F on Y (−, spin 1/2). Where a defect costs more at a greater charge, by these energies it never takes that charge with the Fermi level in the gap. For F on Y (4−) there is only a rough estimate from PBEsol, by which it would pin the Fermi level later. Around the F vacancy (−), its 3 nearest Y (at first 2.30 Å away) move about 0.15 Å inwards, and its 7 nearest F (at first 2.51 to 2.77 Å away) move about 0.05 Å outwards.", "HSE06 often falls short in a gap this wide. DD-RSH-CAM, a hybrid whose exact exchange follows the crystal's screening in r²SCAN, puts the band edges 13.6 eV apart, by our DFT code and without spin–orbit coupling. With its edges in place of HSE06's, the same defects would give a p-type limit of 2.95 eV and an n-type limit of 2.02 eV. That can't be trusted across so large a difference, but the limits from HSE06 are probably too hopeful.", "F on Y (2+) and Y on F (5+) are left out, since each doesn't hold that charge here, and takes electrons from the valence band or from distant atoms. Whether a defect holds a charge was tested only in PBEsol or r²SCAN, so a state that is left out might be held with the Fermi level between r²SCAN's band edge and HSE06's. The p-type limit lies beyond r²SCAN's own band edge, so such a state could pin the Fermi level sooner. One of the runs for F on Y (4−) gave no usable energy, so a cheaper form may have been missed.", "A self-trapped hole in the perfect crystal, which isn't counted here, costs nothing with the Fermi level 1.57 eV above the valence-band top, so by this method it pins the Fermi level there first.", "A self-trapped electron in the perfect crystal, which isn't counted here, costs nothing with the Fermi level 1.32 eV below the conduction-band bottom, so by this method it pins the Fermi level there first."]}, "run_times": {"this_property": ["Our DFT code, r²SCAN single point (16 atoms, 48 k-points): 14 s on 4 vCPUs (Intel Xeon).", "Our DFT code, HSE06 single point with band energies (16 atoms, 45 k-points, bands at 8 k-points): 62 s on 16 vCPUs (AMD EPYC).", "Our DFT code, r²SCAN single point with band energies (16 atoms, 108 k-points, bands at 4 k-points): 7 s on 4 vCPUs (AMD EPYC).", "Our DFT code, r²SCAN DFPT Γ-point phonons, permittivity and Born charges with their ground state (16 atoms, 48 k-points, further k-points of its own for the field's response): 24 s on 16 vCPUs (AMD EPYC).", "pydefect, finite-size charge corrections, 92 runs: 2 to 5 s each on 4 vCPUs, summing to 3.6 min.", "Our DFT code, r²SCAN DFPT permittivity and Born charges with their ground state (16 atoms, 48 k-points, further k-points of its own for the field's response): 20 s on 4 vCPUs (Intel Xeon Platinum 8259CL).", "Our DFT code, RPA@r²SCAN dielectric matrix at one q-point with its ground state (16 atoms, 2 k-points, 799 empty bands, 150 eV screening cutoff): 10 s on 16 vCPUs (AMD EPYC).", "Our DFT code, DD-RSH-CAM single point (16 atoms, 45 k-points): 24 s on 16 vCPUs (AMD EPYC).", "Our DFT code, DD-RSH-CAM's screened stand-in single point with band energies (16 atoms, 45 k-points, bands at 8 k-points): 73 s on 16 vCPUs (AMD EPYC).", "Its runs, timed or not, include those on the perfect crystal, and any on an element, but not those behind its hull of competing phases."]}}